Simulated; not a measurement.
{"formula": "Ag2Au3", "space_group": "P-1", "property": "relaxed structure and formation energy", "method": {"name": "r²SCAN", "program": "dft", "known_error": "On alloys and other crystals with few anions or none in our tests, it missed measured formation enthalpies by 0.05 eV per atom and volumes by 1.5% on average. Its competing phases and elements may have used any of our builds. Put on one zero, their energies agreed within 0.13 meV per atom in nine of ten, but about one magnetic run in fifty ended in another state."}, "notes": ["A learned potential took the relaxation's first steps, and DFT finished it. No distortion of lower symmetry was looked for, except any that an order of spins or orbitals brings, so the crystal may be unstable against one.", "The values with spin–orbit coupling rest on a further run, with no atom moved. All the others leave it out.", "The hull is built from a list of measured and predicted phases of these elements, in the same method. Most of those were relaxed by a learned potential and then loosely by DFT, which in a few left the potential's cell as it was.", "In our tests the cohesive energies of 22 transition metals missed by 0.4 eV per atom on average, and a compound carries its elements' errors in proportion.", "The states at the Fermi level are averaged over about 0.1 eV.", "A label such as Ag1 counts that element's sites, in the structure's order.", "The formation energy is relative to fcc Ag and fcc Au."], "structure": {"cell": {"a": 5.043, "b": 5.808, "c": 6.508, "alpha": 102.95, "beta": 97.44, "gamma": 106.56}, "sites": [["Ag", "1a", 0, 0, 0], ["Ag", "1c", 0, 0.5, 0], ["Ag", "2i", 0.1997, 0.4004, 0.4016], ["Au", "2i", 0.1996, 0.8995, 0.401], ["Au", "2i", 0.3996, 0.3011, 0.8014], ["Au", "2i", 0.4005, 0.7995, 0.8001]], "relaxed_in": "r²SCAN", "before_relaxation": {"source": "a calculated one from the Alexandria database", "space_group": "P-1", "cell": {"a": 5.097, "b": 5.899, "c": 6.53, "alpha": 103.03, "beta": 97.02, "gamma": 106.69}, "sites": [["Ag", "1a", 0, 0, 0], ["Ag", "1c", 0, 0.5, 0], ["Ag", "2i", 0.1993, 0.4005, 0.4013], ["Au", "2i", 0.1995, 0.8994, 0.401], ["Au", "2i", 0.3984, 0.3012, 0.8016], ["Au", "2i", 0.4008, 0.7997, 0.7999]]}}, "values": {"formation_energy_eV_per_atom": -0.061, "energy_above_hull_meV_per_atom": 10, "cohesive_energy_eV_per_atom": 3.26, "band_gap_eV": 0.0, "states_at_fermi_level_per_eV_per_atom": 0.25, "unenhanced_sommerfeld_coefficient_mJ_per_K2_per_mol_of_atoms": 0.59, "density_g_per_cm3": 15.38, "volume_Å3_per_atom": 17.42, "magnetic_order": "none", "formation_energy_with_spin_orbit_eV_per_atom": -0.059, "band_gap_with_spin_orbit_eV": 0.0, "states_at_fermi_level_with_spin_orbit_per_eV_per_atom": 0.26, "dimensions_of_bonding": 3, "is_polar": false, "nearest_neighbours_Å": {"Ag–Ag": 2.89, "Au–Au": 2.89, "Ag–Au": 2.9}, "neighbours": {"Ag1": "4 Ag (2 at 2.90 and 2 at 2.92 Å) and 8 Au (6 at 2.91 and 2 at 2.92 Å) [cuboctahedron]", "Ag2": "8 Au (2 at 2.90 and 6 at 2.91 Å) and 4 Ag (2 at 2.90 and 2 at 2.92 Å) [cuboctahedron]", "Ag3": "4 Ag (1 at 2.89, 1 at 2.91 and 2 at 2.92 Å) and 8 Au (3 at 2.90, 3 at 2.91 and 2 at 2.92 Å) [cuboctahedron]", "Au1": "5 Ag (2 at 2.90, 2 at 2.91 and 1 at 2.92 Å) and 7 Au (2 at 2.90, 1 at 2.91 and 4 at 2.92 Å) [cuboctahedron]", "Au2": "7 Au at 2.89 to 2.92 Å and 5 Ag (1 at 2.90, 3 at 2.91 and 1 at 2.92 Å) [cuboctahedron]", "Au3": "6 Au (3 at 2.90, 2 at 2.91 and 1 at 2.92 Å) and 6 Ag (1 at 2.90, 4 at 2.91 and 1 at 2.92 Å) [cuboctahedron]"}, "lowest_mixture_of_other_formulas": [{"formula": "AgAu", "space_group": "P4/mmm", "share_of_atoms": 0.6, "formation_energy_eV_per_atom": -0.079, "structure_is_by_analogy": true}, {"formula": "AgAu3", "space_group": "Pm-3m", "share_of_atoms": 0.4, "formation_energy_eV_per_atom": -0.06, "structure_is_from": "the Materials Project"}], "energy_above_that_mixture_meV_per_atom": 10}, "notes_on_the_results": {"notes": ["Another structure of this formula, one from OQMD in space group P4/m, lies 10 meV per atom below the crystal. That structure has a formation energy of −0.071 eV per atom and 17.4 Å³ per atom, and is listed with 10 atoms in its primitive cell. On its own mesh of k-points, that structure's gap is zero in r²SCAN.", "No lower state came from starting with parallel spins."]}, "run_times": {"relaxation_and_ground_state": ["The learned potential PET-MAD, first guess at the structure, which DFT may not use (10 atoms): 16 s on 4 vCPUs (AMD EPYC).", "r²SCAN single point (10 atoms, 60 k-points, spin-polarised): 27 s on 4 vCPUs (Intel Xeon).", "r²SCAN single point, 4 runs (10 atoms): from 10 s (210 k-points, light settings) to 23 s (560 k-points) on 16 vCPUs (Intel Xeon), summing to 59 s.", "r²SCAN relaxation, 2 runs (10 atoms, 5 steps): 25 s (240 k-points) and 40 s (560 k-points) on 16 vCPUs (Intel Xeon).", "r²SCAN single point with band energies (10 atoms, 270 k-points, bands at 664 k-points): 51 s on 16 vCPUs (Intel Xeon).", "r²SCAN single point with density of states (10 atoms, 120 k-points, 960-point k-mesh for the density of states): 17 s on 16 vCPUs (Intel Xeon).", "r²SCAN+SOC single point with density of states (10 atoms, 120 k-points, 960-point k-mesh for the density of states): 87 s on 16 vCPUs (Intel Xeon).", "Together these used 77 vCPU-minutes."]}}